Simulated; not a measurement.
{"material": "amorphous Al₆₀Ca₄₀ oxide", "family": "silicate glasses and oxynitrides", "design": {"base": "Al", "second": "Ca", "second_percent": 40, "third": null, "third_percent": 0, "fourth": null, "fourth_percent": 0, "nitrogen": 0}, "nominal_atomic_percent": {"Al": 26.09, "Ca": 17.39, "O": 56.52}, "method": "One cell of this glass, which learned potentials quenched from the melt and DFT then relaxed. One cell's values scatter about the glass's. Springs kept the hot anions from pairing. So fast a quench leaves more disorder than a real glass has, and the composition may really crystallise or unmix. VASP then calculated the cells in r²SCAN+rVV10 at one k-point, without spin. A cell counts as relaxed if no force is over 0.15 eV/Å. A learned potential proposes how the ions follow a strain or a field, and directions in which it slides are pinned. That can leave one cell's modulus a fifth too high. The moduli are Voigt's averages, an upper bound. Neighbours are counted within 1.32 times the cation's usual distance to its three nearest anions, and their means are over the cations. The mean bond length averages each kind of bond's median. The formation energy is from the elements' crystals and molecules, whose runs had their own cutoff and k-meshes, with no correction. The electrons' responses are plain r²SCAN's. The spectrum is of independent electrons on a finer mesh, with the empty bands raised by HSE06's shift. Tauc's line is fitted where α is 30,000 to 200,000 per cm, and no gap is given where it ends well below the cells' lowest transitions. The index is at 633 nm, from ε∞ in a finite field, with that spectrum's dispersion.", "check_against_measurements": {"summary": "Against measurements on dense films and bulk glasses of oxides and oxynitrides, this method's mean error, and its root-mean-square error in a change, were: density 1% low and 5% (45 cases); Young's modulus 18% low and 21% (29 cases); index 1% high and 3% (34 cases); dielectric constant κ 3% low and 37% (76 cases); Tauc gap 13% low and 23% (31 cases, and 1 with no value). Over amorphous materials of all sorts, they were 1% high and 2% for 50 bond lengths, and 1% high and 13% for 53 coordination numbers. No formation energy or thermal conductivity was compared.", "properties": {"density": {"bar": "met", "least_change_taken_as_resolved": "12%"}, "Young's modulus": {"bar": "missed, with an error in a change of 21% (23% among films), against a bar of 11% and 64% for predicting no change", "least_change_taken_as_resolved": "26%"}, "refractive index": {"bar": "missed, with an error in a change of 4.1% among films, against a bar of 3.5% and 19% for predicting no change", "least_change_taken_as_resolved": "7%"}, "dielectric constant κ": {"bar": "missed, with an error in a change of 37% (45% among films), against a bar of 15% and 90% for predicting no change", "least_change_taken_as_resolved": "57%"}, "Tauc gap": {"bar": "missed, with an error in a change of 23%, against a bar of 9% and 39% for predicting no change", "least_change_taken_as_resolved": "26%"}, "mean bond length": {"bar": "missed, with an error in a change of 2.7% among films, against a bar of 2% and 22% for predicting no change", "least_change_taken_as_resolved": "4%"}, "mean coordination number": {"bar": "missed, with an error in a change of 13% (15% among films), against a bar of 10% and 69% for predicting no change", "least_change_taken_as_resolved": "17%"}}}, "atoms_in_the_cell": {"Al": 26, "Ca": 17, "O": 56}, "density_g_per_cm3": 2.995, "youngs_modulus_gpa": 101.777, "mean_coordination": 5.093, "mean_bond_length_angstrom": 2.089, "formation_energy_ev_per_atom": -3.29, "bulk_modulus_gpa": 88.243, "shear_modulus_gpa": 38.913, "failures": [], "structure_from_the_learned_potential": {"cubic_cell_side_angstrom": 10.801, "positions_angstrom": {"Al": [[8.477, 6.746, 0.442], [9.944, 10.09, 8.731], [9.187, 2.801, 5.842], [1.514, 7.807, 8.588], [5.055, 6.016, 4.701], [6.236, 2.024, 2.552], [6.427, 4.532, 0.534], [3.084, 6.335, 7.069], [1.054, 2.366, 0.506], [0.565, 9.697, 3.868], [5.509, 10.326, 7.479], [5.22, 4.149, 8.423], [10.644, 2.196, 8.507], [6.065, 10.064, 1.473], [5.59, 10.307, 4.315], [2.216, 10.345, 10.628], [0.13, 8.457, 6.419], [3.214, 1.265, 8.229], [0.662, 2.14, 3.428], [2.741, 4.239, 4.985], [7.518, 9.328, 9.678], [7.474, 5.124, 6.156], [0.985, 6.87, 0.089], [0.997, 6.38, 3.027], [8.067, 0.949, 7.831], [5.854, 7.082, 1.736]], "Ca": [[1.109, 1.133, 5.983], [8.396, 0.463, 4.071], [3.22, 9.015, 5.932], [7.526, 7.951, 6.975], [2.129, 4.119, 8.772], [4.79, 7.478, 9.651], [5.409, 1.491, 10.174], [3.272, 0.935, 2.69], [8.997, 4.085, 2.706], [10.541, 5.531, 6.042], [8.679, 7.691, 3.713], [3.6, 4.697, 2.016], [5.594, 2.321, 6.108], [8.966, 1.164, 0.454], [3.292, 8.311, 2.487], [10.764, 9.37, 1.165], [8.5, 4.282, 8.963]], "O": [[1.638, 1.938, 7.988], [2.242, 4.763, 6.59], [0.975, 9.723, 5.583], [1.152, 8.15, 3.28], [1.584, 8.583, 10.302], [3.995, 6.933, 5.717], [6.708, 6.389, 5.236], [9.748, 9.712, 3.185], [1.164, 0.473, 3.441], [10.169, 7.158, 0.66], [5.197, 8.577, 1.071], [0.159, 8.855, 8.134], [1.232, 6.199, 9.316], [6.196, 3.714, 9.824], [4.514, 4.289, 4.809], [5.282, 0.865, 1.594], [7.966, 1.908, 2.37], [4.151, 5.527, 8.384], [3.18, 7.941, 8.08], [2.57, 10.06, 1.454], [2.161, 5.363, 3.808], [4.164, 2.743, 8.325], [2.654, 2.764, 1.062], [6.091, 9.758, 5.908], [3.955, 9.878, 3.985], [10.252, 0.653, 7.677], [5.792, 1.312, 4.137], [0.301, 3.195, 9.924], [6.96, 10.546, 0.043], [5.947, 9.059, 8.607], [10.152, 3.375, 7.198], [8.556, 5.841, 7.312], [3.444, 0.288, 9.651], [6.435, 4.125, 7.161], [8.426, 4.149, 5.049], [5.336, 5.902, 0.521], [9.441, 8.011, 5.759], [9.346, 9.871, 10.345], [10.21, 5.866, 3.536], [8.76, 1.984, 9.138], [8.172, 4.954, 0.43], [5.852, 3.613, 1.915], [7.569, 7.067, 1.916], [1.284, 7.16, 6.717], [10.77, 2.665, 1.909], [2.071, 2.696, 4.397], [8.274, 9.942, 8.095], [1.903, 6.319, 1.436], [6.292, 0.981, 8.067], [0.766, 0.635, 10.755], [4.847, 6.598, 3.061], [10.176, 2.073, 4.614], [3.894, 0.239, 6.957], [7.665, 7.584, 9.936], [8.016, 1.567, 6.179], [6.76, 9.779, 3.094]]}}, "structure_relaxed_by_dft": {"cubic_cell_side_angstrom": 10.811, "positions_angstrom": {"Al": [[8.485, 6.745, 0.445], [9.957, 10.1, 8.749], [9.19, 2.804, 5.839], [1.515, 7.816, 8.591], [5.06, 6.029, 4.707], [6.236, 2.027, 2.556], [6.428, 4.535, 0.534], [3.089, 6.342, 7.081], [1.048, 2.369, 0.495], [0.578, 9.707, 3.868], [5.512, 10.334, 7.492], [5.227, 4.152, 8.433], [10.651, 2.196, 8.51], [6.07, 10.075, 1.475], [5.601, 10.317, 4.323], [2.208, 10.353, 10.639], [0.129, 8.472, 6.425], [3.214, 1.266, 8.239], [0.669, 2.152, 3.434], [2.753, 4.245, 4.994], [7.526, 9.334, 9.693], [7.479, 5.134, 6.16], [0.99, 6.873, 0.088], [1.005, 6.383, 3.037], [8.077, 0.944, 7.834], [5.856, 7.087, 1.735]], "Ca": [[1.108, 1.133, 5.988], [8.414, 0.464, 4.063], [3.228, 9.024, 5.927], [7.541, 7.96, 6.988], [2.137, 4.12, 8.781], [4.786, 7.493, 9.656], [5.409, 1.492, 10.188], [3.267, 0.927, 2.682], [9.013, 4.086, 2.71], [10.555, 5.535, 6.049], [8.695, 7.7, 3.714], [3.594, 4.695, 2.01], [5.615, 2.321, 6.115], [8.969, 1.164, 0.457], [3.294, 8.313, 2.486], [10.768, 9.368, 1.16], [8.501, 4.28, 8.965]], "O": [[1.638, 1.942, 7.994], [2.245, 4.772, 6.599], [0.983, 9.735, 5.587], [1.164, 8.15, 3.306], [1.582, 8.588, 10.308], [3.994, 6.941, 5.72], [6.711, 6.405, 5.249], [9.769, 9.723, 3.184], [1.17, 0.482, 3.457], [10.178, 7.153, 0.66], [5.199, 8.587, 1.078], [0.165, 8.87, 8.141], [1.245, 6.203, 9.32], [6.199, 3.711, 9.835], [4.528, 4.301, 4.826], [5.282, 0.865, 1.598], [7.969, 1.907, 2.364], [4.157, 5.532, 8.394], [3.182, 7.95, 8.081], [2.537, 10.061, 1.464], [2.171, 5.364, 3.81], [4.167, 2.746, 8.333], [2.653, 2.771, 1.046], [6.096, 9.769, 5.918], [3.965, 9.884, 3.98], [10.262, 0.649, 7.683], [5.796, 1.315, 4.143], [0.302, 3.201, 9.923], [6.961, 10.557, 0.042], [5.952, 9.07, 8.624], [10.155, 3.375, 7.198], [8.572, 5.845, 7.315], [3.441, 0.291, 9.666], [6.451, 4.127, 7.175], [8.419, 4.149, 5.048], [5.336, 5.908, 0.519], [9.443, 8.04, 5.762], [9.346, 9.873, 10.361], [10.223, 5.869, 3.545], [8.773, 1.98, 9.145], [8.174, 4.954, 0.43], [5.852, 3.614, 1.915], [7.574, 7.068, 1.921], [1.278, 7.168, 6.723], [10.784, 2.663, 1.909], [2.078, 2.703, 4.409], [8.284, 9.952, 8.113], [1.91, 6.335, 1.443], [6.301, 0.979, 8.075], [0.756, 0.637, 10.752], [4.852, 6.605, 3.064], [10.183, 2.087, 4.61], [3.897, 0.234, 6.97], [7.671, 7.588, 9.953], [8.025, 1.561, 6.179], [6.774, 9.799, 3.095]]}}, "run_times": ["melt and quench on the learned potential PET-MAD-S 1.6 (with VASP's single points, to correct its pressure), 6 runs (99 to 101 atoms): 5,315 to 8,053 s each on 4 vCPUs (AMD EPYC, Intel Xeon).", "r²SCAN+rVV10 relaxation in VASP, 6 runs (99 to 101 atoms): 225 to 572 s each on 16 vCPUs (AMD EPYC, Intel Xeon).", "r²SCAN response to a field in VASP, 4 runs (99 to 101 atoms): 1,117 to 1,870 s each on 16 vCPUs (AMD EPYC, Intel Xeon).", "r²SCAN+rVV10 force constants in VASP, 4 runs (99 to 101 atoms): 457 to 739 s each on 16 vCPUs (AMD EPYC).", "r²SCAN+rVV10 elastic constants in VASP, 6 runs (99 to 101 atoms): 640 to 1,029 s each on 16 vCPUs (AMD EPYC, Intel Xeon).", "HSE06 levels in VASP, 4 runs (99 to 101 atoms): 104 to 206 s each on 16 vCPUs (AMD EPYC, Intel Xeon).", "r²SCAN optical spectrum in VASP, 4 runs (99 to 101 atoms): 386 to 525 s each on 16 vCPUs (AMD EPYC, Intel Xeon)."]}